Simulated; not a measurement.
{"formula": "RuSe2", "space_group": "Pa-3", "property": "band gap", "method": {"name": "HSE06, without phonons or spin–orbit coupling, but for the values that name the coupling", "program": "dft", "known_error": "In our tests on 13 compounds of Ru, Rh or Os without moments, to which it gave under 2.3 eV, HSE06's gap was always wider than the measured one, by 0.35 eV on average."}, "notes": ["HSE06's band edges were sought on its k-mesh, at points where the ground state's bands lie at or near their edges, and where its own levels pointed to a narrower gap. So a place that symmetry doesn't fix is usually taken from those bands, and is only rough.", "Coordinates of k are in the reciprocal axes of the conventional cell."], "values": {"band_gap_eV": 1.26, "gap_type": "indirect", "valence_top_at": "near k = (0.4, 0, 0)", "conduction_bottom_at": "Γ", "least_direct_gap_eV": 1.4, "least_direct_gap_at": "Γ", "band_gap_with_spin_orbit_eV": 1.25}, "measured": ["The measured band gap is 0.76 eV, at an unstated temperature, taken here to be of the form with space group Pa-3 (quoted by Ersan et al., Physical Review B, 2016).", "A measured gap includes the effects of vibrations and of spin–orbit coupling, which usually narrow it, and an optical one is lower again by the exciton's binding. Where the gap is indirect, a value that isn't said to be direct or indirect may be the lowest direct gap.", "Measured: band gap 0.9 eV."], "structure": {"cell": {"a": 5.971}, "sites": [["Ru", "4a", 0, 0, 0], ["Se", "8c", 0.3803, 0.3803, 0.3803]], "relaxed_in": "r²SCAN", "starting_structure": "a measured one from the Crystallography Open Database"}, "ground_state": {"method": "r²SCAN", "program": "dft", "energy_above_hull_meV_per_atom": 0, "band_gap_eV": 0.5, "magnetic_order": "none"}, "notes_on_the_results": {"notes": ["The gap with spin–orbit coupling is HSE06's, less the 0.01 eV that the coupling takes from the gap in r²SCAN on this structure."]}, "run_times": {"this_property": ["HSE06 single point (12 atoms, 5×5×5 k-mesh): 76 s on 16 vCPUs (Intel Xeon).", "r²SCAN+SOC single point with band energies (12 atoms, 5×5×5 k-mesh, with a search for the band edges): 2.8 min on 16 vCPUs (AMD EPYC).", "Together these used 65 vCPU-minutes.", "Of these, the runs added for a study of the band edges with spin–orbit coupling used 45 vCPU-minutes."]}}